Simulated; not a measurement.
{"formula": "Y2Sc2Ge2O", "space_group": "I4/mmm", "property": "optical response and colour of a metal", "method": {"name": "r²SCAN", "program": "dft", "known_error": "In our tests on 21 metals, its reflectance near 633 nm missed the measured one by 4 percentage points in the median, but by 19 to 28 in copper, TiN and AuAl₂, and in an earlier test by 38 in VN."}, "notes": ["The spectrum is that of independent particles, without local fields or spin–orbit coupling. The free electrons' damping isn't calculated, but taken as 0.1 eV. The transitions between bands are smeared by 0.1 eV, and their lifetimes, which would smooth peaks and dips, are left out.", "A reflectance is a flat surface's at normal incidence, and the colour is that of its mirror reflection in daylight. They and ε are means over polarisations. The film is free-standing and has that mean ε, and the sunlight is AM1.5G. The sphere is far smaller than the wavelength, and a value for a range is a mean over photon energy.", "These are the figures of the magnetic order that is given, and can change much with that order. The plasma energy and colour can be far off if the moments are false.", "The lowest plasmon is taken as the first energy at which ε₁ rises through zero with an ε₂ under 2, or under 5 if that zero is sharp. The strongest peak of energy loss can lie far higher. Over 8 eV ε₁ often grazes zero, so the plasmon can be many eV wide, and another zero could have counted. Its energy hasn't been tested against measurement.", "The remaining notes are on the crystal's structure and ground state.", "r²SCAN can give a metal moments that are too large, or that the real one lacks, and can choose the wrong order."], "values": {"unscreened_plasma_energy_of_free_electrons_eV": 2.53, "least_unscreened_plasma_energy_over_polarisations_eV": 2.17, "polarisation_of_plasmon_and_onset": "across c", "lowest_plasmon_eV": 14.84, "interband_onset_eV": null, "reflectance_percent": {"450 nm": 38, "550 nm": 47, "633 nm": 42, "650 nm": 41}, "permittivity_at_633_nm": {"ε1": 8.2, "ε2": 14}, "interband_ε2": {"0.5 eV": 36, "0.75 eV": 22, "1 eV": 15, "1.25 eV": 12, "1.5 eV": 13, "2 eV": 14, "3 eV": 9.3, "5 eV": 7.6}, "colour_CIELAB": {"L*": 73, "a*": -6, "b*": 6, "C*": 9}, "sunlight_absorbed_by_an_opaque_piece_percent": 56, "daylight_through_a_10_nm_film_percent": 29, "width_of_hyperbolic_range_eV": 0.0, "absorption_of_a_small_sphere_in_water_um2_per_um3": {"400 to 700 nm": 16, "700 to 1350 nm": 6.7}, "mean_interband_ε2_from_800_to_2500_nm": 18}, "structure": {"cell": {"a": 4.226, "c": 15.543}, "sites": [["Y", "4e", 0, 0, 0.1742], ["Sc", "4c", 0, 0.5, 0], ["Ge", "4e", 0, 0, 0.37], ["O", "2a", 0, 0, 0]], "relaxed_in": "r²SCAN", "starting_structure": "a guess, made by putting other elements into another crystal's structure, and relaxing or resizing it with learned potentials"}, "ground_state": {"method": "r²SCAN", "program": "dft", "energy_above_hull_meV_per_atom": 0, "magnetic_order": "ferromagnetic"}, "notes_on_the_results": {"notes": ["The free electrons' plasma energy is 2.53 eV (2.7 across c and 2.2 along c). The plasmon is given for light polarised across c, where the crystal conducts best. That polarisation's ε₁ first rises through zero at 1.01 eV, but with an ε₂ of 15 that is too damped to count as a plasmon. The lowest zero that is sharp, or has little loss, is the plasmon at 14.84 eV.", "Up to 8 eV, the mean ε₂ of the transitions between bands has local peaks of 35 at 0.5 eV and 16 at 2.2 eV. For light polarised across c, the ε₂ of the transitions between bands is already over 1 at 0.3 eV, the lowest energy that is looked at, so no onset is given. A clear window, in which it stays under 1 just above the plasmon, is looked for only where the plasmon lies under 5 eV.", "The absorption of a small sphere of it in water has no strong, clear peak between 0.5 and 5 eV, but rises to 50 μm² per μm³ by 5 eV. The sphere's plasmon needs ε₁ near −3.5 and a small ε₂.", "From 0.34 eV to 1.00 eV, ε₁ is negative for one polarisation and positive for another, and that is the widest of several such stretches. But to count as hyperbolic it has to be larger in size than ε₂ in both, and no such range is 0.05 eV wide. Within that stretch it comes nearest at 0.76 eV, where ε is −7.1 + 27i across c and 7.8 + 15i along c."]}, "run_times": {"this_property": ["r²SCAN single point with independent-particle optics (7 atoms, 784 k-points, 61 empty bands, k·p interpolation between the k-points, spin-polarised): 29 min on 4 vCPUs (AMD EPYC)."]}}